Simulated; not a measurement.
{"series": "Ions by the loss of NH3 from MCp(NH3), in the gas", "what_changes": "the central atom, M", "about": "These values are gathered from the members' own records, and the series may have further members that aren't given here. A pair of members is compared in the methods that have both. The methods disagree on it if two put it in opposite orders, each by more than any stated margin, and it's otherwise too close to tell if one is within that margin. Signs are counted likewise. A percentage is null where the mean size is within the margin. Agreement between methods doesn't show that they're right.", "quantities": [{"quantity": "the threshold at 0 K of dissociative ionisation, in eV", "methods_and_checks": ["A threshold is the least energy that an electron has to bring for the parts at rest, with no barrier or resonance calculated, and a negative one means that the step gives out energy. Single points in PySCF, in a triple-zeta basis with diffuse functions (quadruple zeta for CCSD(T)), on ωB97X-D3(BJ) structures, with a shared spin–orbit shift and, unless the value is vertical, zero-point energy. A member may never have been made. Each ion has the lowest form that any start reached. Other isomers weren't searched for, and may lie lower. The check that follows covers only the members that are marked as within it. On 16 measured thresholds of dissociative ionisation (of halomethanes, three hydrides and three carbonyls), ωB97M-V is off by a mean of 0.25 eV (2.1%), which passes the limit of 3% that was set beforehand, as do its trends."], "members": [{"member": "e⁻ + CoCp(NH3) → CoCp⁺ + NH3 + 2 e⁻", "ωB97M-V": 8.02, "PBE0-D3(BJ)": 7.95, "r²SCAN-D4": 8.2, "B2GP-PLYP-D3(BJ)": 8.45, "CCSD(T)": 8.28}, {"member": "e⁻ + RhCp(NH3) → RhCp⁺ + NH3 + 2 e⁻", "ωB97M-V": 7.55, "PBE0-D3(BJ)": 7.59, "r²SCAN-D4": 7.66, "B2GP-PLYP-D3(BJ)": 7.52, "CCSD(T)": 7.61}, {"member": "e⁻ + IrCp(NH3) → IrCp⁺ + NH3 + 2 e⁻", "ωB97M-V": 7.97, "PBE0-D3(BJ)": 8.05, "r²SCAN-D4": 8.2, "B2GP-PLYP-D3(BJ)": 7.99, "CCSD(T)": 8.06}, {"member": "e⁻ + CuCp(NH3) → CuCp⁺ + NH3 + 2 e⁻", "ωB97M-V": 8.92, "PBE0-D3(BJ)": 8.9, "r²SCAN-D4": 9.01, "B2GP-PLYP-D3(BJ)": 9.11, "CCSD(T)": 9.21}], "agreement": {"margin": 0.05, "all methods": {"on_each_member's_sign": {"agree": 4, "disagree": 0}, "on_each_pair's_order": {"agree": 5, "disagree": 1}}, "PBE0-D3(BJ) against ωB97M-V": {"on_each_member's_sign": {"agree": 4, "disagree": 0}, "on_each_pair's_order": {"agree": 5, "disagree": 0, "too_close_to_tell": 1}, "mean_difference": 0.0075, "mean_absolute_difference_as_percent_of_the_mean_size": 0.6, "mean_absolute_difference_in_changes_between_members_as_percent_of_their_mean_size": 12.3}, "r²SCAN-D4 against ωB97M-V": {"on_each_member's_sign": {"agree": 4, "disagree": 0}, "on_each_pair's_order": {"agree": 5, "disagree": 0, "too_close_to_tell": 1}, "mean_difference": 0.152, "mean_absolute_difference_as_percent_of_the_mean_size": 1.9, "mean_absolute_difference_in_changes_between_members_as_percent_of_their_mean_size": 11.8}, "B2GP-PLYP-D3(BJ) against ωB97M-V": {"on_each_member's_sign": {"agree": 4, "disagree": 0}, "on_each_pair's_order": {"agree": 5, "disagree": 0, "too_close_to_tell": 1}, "mean_difference": 0.152, "mean_absolute_difference_as_percent_of_the_mean_size": 2.1, "mean_absolute_difference_in_changes_between_members_as_percent_of_their_mean_size": 37.3}, "CCSD(T) against ωB97M-V": {"on_each_member's_sign": {"agree": 4, "disagree": 0}, "on_each_pair's_order": {"agree": 5, "disagree": 0, "too_close_to_tell": 1}, "mean_difference": 0.175, "mean_absolute_difference_as_percent_of_the_mean_size": 2.2, "mean_absolute_difference_in_changes_between_members_as_percent_of_their_mean_size": 20.7}}}, {"quantity": "the threshold at 0 K of dissociative attachment, with the electron on what remains, in eV", "methods_and_checks": ["A threshold is the least energy that an electron has to bring for the parts at rest, with no barrier or resonance calculated, and a negative one means that the step gives out energy. Single points in PySCF, in a triple-zeta basis with diffuse functions (quadruple zeta for CCSD(T)), on ωB97X-D3(BJ) structures, with a shared spin–orbit shift and, unless the value is vertical, zero-point energy. A member may never have been made. Each ion has the lowest form that any start reached. Other isomers weren't searched for, and may lie lower. Thresholds of attachment aren't checked against measurements."], "members": [{"member": "e⁻ + CoCp(NH3) → CoCp⁻ + NH3", "note": "CoCp⁻ keeps 1 imaginary mode, of up to 175i cm⁻¹, which pushing the atoms that way didn't remove.", "ωB97M-V": 0.63, "PBE0-D3(BJ)": 0.51, "r²SCAN-D4": 0.48, "B2GP-PLYP-D3(BJ)": 0.61, "CCSD(T)": 0.63}, {"member": "e⁻ + RhCp(NH3) → RhCp⁻ + NH3", "ωB97M-V": 0.48, "PBE0-D3(BJ)": 0.42, "r²SCAN-D4": 0.39, "B2GP-PLYP-D3(BJ)": 0.48, "CCSD(T)": 0.4}, {"member": "e⁻ + IrCp(NH3) → IrCp⁻ + NH3", "ωB97M-V": 0.5, "PBE0-D3(BJ)": 0.5, "r²SCAN-D4": 0.4, "B2GP-PLYP-D3(BJ)": 0.51, "CCSD(T)": 0.38}, {"member": "e⁻ + CuCp(NH3) → CuCp⁻ + NH3", "note": "CuCp⁻ keeps 1 imaginary mode, of up to 67i cm⁻¹, which pushing the atoms that way didn't remove.", "ωB97M-V": 0.69, "PBE0-D3(BJ)": 0.59, "r²SCAN-D4": 0.6, "B2GP-PLYP-D3(BJ)": 0.72, "CCSD(T)": 0.82}], "agreement": {"margin": 0.05, "all methods": {"on_each_member's_sign": {"agree": 4, "disagree": 0}, "on_each_pair's_order": {"agree": 4, "disagree": 0, "too_close_to_tell": 2}}, "PBE0-D3(BJ) against ωB97M-V": {"on_each_member's_sign": {"agree": 4, "disagree": 0}, "on_each_pair's_order": {"agree": 4, "disagree": 0, "too_close_to_tell": 2}, "mean_difference": -0.07, "mean_absolute_difference_as_percent_of_the_mean_size": 12.2, "mean_absolute_difference_in_changes_between_members_as_percent_of_their_mean_size": 52.6}, "r²SCAN-D4 against ωB97M-V": {"on_each_member's_sign": {"agree": 4, "disagree": 0}, "on_each_pair's_order": {"agree": 5, "disagree": 0, "too_close_to_tell": 1}, "mean_difference": -0.107, "mean_absolute_difference_as_percent_of_the_mean_size": 18.7, "mean_absolute_difference_in_changes_between_members_as_percent_of_their_mean_size": 25.0}, "B2GP-PLYP-D3(BJ) against ωB97M-V": {"on_each_member's_sign": {"agree": 4, "disagree": 0}, "on_each_pair's_order": {"agree": 5, "disagree": 0, "too_close_to_tell": 1}, "mean_difference": 0.005, "mean_absolute_difference_as_percent_of_the_mean_size": 2.6, "mean_absolute_difference_in_changes_between_members_as_percent_of_their_mean_size": 21.1}, "CCSD(T) against ωB97M-V": {"on_each_member's_sign": {"agree": 4, "disagree": 0}, "on_each_pair's_order": {"agree": 5, "disagree": 0, "too_close_to_tell": 1}, "mean_difference": -0.0175, "mean_absolute_difference_as_percent_of_the_mean_size": 14.3, "mean_absolute_difference_in_changes_between_members_as_percent_of_their_mean_size": 109.2}}}]}